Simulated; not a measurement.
{"formula": "Sr3AlO4F", "space_group": "I4/mcm", "property": "Seebeck coefficient against doping and temperature", "of": {"carriers": "holes"}, "method": {"name": "Boltzmann equation at a constant relaxation time, on HSE06's bands with spin–orbit coupling, as our own script fitted them to its levels and r²SCAN's", "program": "The DFT code and BoltzTraP2 26.3.1"}, "notes": ["BoltzTraP2 interpolated the bands from 108 k-points that symmetry leaves distinct, and misses further points near the edges by about 1 meV.", "Each mass is that of one parabolic band with as many holes and the same conductivity or Seebeck coefficient.", "The values without an axis are for grains of all orientations side by side.", "While one sign of carrier conducts, the coefficient depends on how the relaxation time changes with energy, and not on its length. The second set of values has scattering in proportion to the density of states, which in doped crystals missed measurements by more, nearly always falling short, and sometimes had the wrong sign.", "Doping only moves the Fermi level in the static crystal's bands, which is crude at 10²¹ per cm³. Phonon drag and polarons are left out, and whether the crystal can be so doped or so heated isn't calculated.", "The remaining notes are on the crystal's structure and ground state.", "The gap in r²SCAN is typically 20 to 30% too narrow, by our tests."], "caution": "Some of these results are doubtful; see the notes after them.", "structure": {"cell": {"a": 6.754, "c": 11.158}, "sites": [["Sr", "4a", 0, 0, 0.25], ["Sr", "8h", 0.1677, 0.6677, 0], ["Al", "4b", 0, 0.5, 0.25], ["O", "16l", 0.1426, 0.6426, 0.3517], ["F", "4c", 0, 0, 0]], "relaxed_in": "r²SCAN", "starting_structure": "a calculated one from the Materials Project"}, "values": {"net_doping_per_cm3": [1e+18, 1e+19, 1e+20, 1e+21], "seebeck_coefficient_microvolt_per_K": {"300 K": [679, 481, 287, 117], "600 K": [760, 562, 364, 171], "900 K": [794, 596, 398, 200]}, "seebeck_coefficient_with_scattering_by_density_of_states_microvolt_per_K": {"300 K": [617, 419, 228, 80], "600 K": [713, 514, 318, 136], "900 K": [758, 560, 362, 169]}, "seebeck_coefficient_by_axis_microvolt_per_K": {"a": {"300 K": [684, 486, 291, 120], "600 K": [768, 570, 372, 180], "900 K": [804, 606, 407, 210]}, "c": {"300 K": [673, 475, 281, 112], "600 K": [749, 551, 353, 159], "900 K": [780, 581, 383, 184]}}, "conductivity_over_relaxation_time_1e18_per_ohm_m_s": {"300 K": [0.014, 0.14, 1.4, 13], "600 K": [0.012, 0.12, 1.2, 11], "900 K": [0.01, 0.1, 1.0, 9.6]}, "conductivity_over_relaxation_time_by_axis_1e18_per_ohm_m_s": {"a": {"300 K": [0.011, 0.11, 1.1, 11], "600 K": [0.01, 0.1, 1.0, 9.9], "900 K": [0.0092, 0.092, 0.92, 8.7]}, "c": {"300 K": [0.019, 0.19, 1.9, 17], "600 K": [0.016, 0.16, 1.5, 14], "900 K": [0.012, 0.12, 1.2, 11]}}, "fermi_level_below_the_valence_band_top_eV": {"300 K": [-0.14, -0.08, -0.02, 0.07], "600 K": [-0.34, -0.22, -0.1, 0.04], "900 K": [-0.56, -0.38, -0.2, 0.0]}, "conductivity_mass_in_electron_masses": {"300 K": [2.0, 2.0, 2.0, 2.2], "600 K": [2.3, 2.3, 2.3, 2.5], "900 K": [2.7, 2.7, 2.8, 2.9]}, "seebeck_mass_in_electron_masses": {"300 K": [4.2, 4.2, 4.2, 4.4], "600 K": [3.9, 3.9, 3.9, 3.7], "900 K": [3.4, 3.4, 3.4, 3.2]}, "highest_power_factor_over_relaxation_time_1e10_W_per_m_K2_s": {"300 K": 18, "600 K": 33, "900 K": 38}, "doping_at_that_power_factor_per_cm3": {"300 K": 7e+20, "600 K": 1e+21, "900 K": 1e+21}, "seebeck_coefficient_at_that_power_factor_microvolt_per_K": {"300 K": 139, "600 K": 174, "900 K": 200}, "gap_of_these_bands_eV": 5.92}, "ground_state": {"method": "r²SCAN", "program": "dft", "energy_above_hull_meV_per_atom": 0, "magnetic_order": "none"}, "notes_on_the_results": {"notes": ["The bands are r²SCAN's, corrected by a fit to HSE06's own levels at 35 k-points. Near the edges the fit misses a point that is left out of it by about 2 meV, on average.", "The bands have a gap of 5.92 eV, against a gap of 5.06 eV in r²SCAN with spin–orbit coupling.", "Within 0.3 eV of their top, the valence bands have maxima at the zone-boundary point k = (0.5, 0.5, 0) (2 valleys) and at the zone-boundary point k = (0, 0, 1) (one valley, 0.10 eV lower). Here k is in the reciprocal axes of the conventional cell. Valleys with a barrier of under 15 meV between them count as one.", "The highest power factor is sought among the dopings of 10¹⁷ to 10²¹ per cm³ that give the coefficient the carriers' own sign, and leave the Fermi level within 0.5 eV of the gap. At 900 K it is still rising at one of those limits."], "on_the_method": {"known_error": "In our only tests with gaps over 1 eV in r²SCAN, on three oxides and TiCoSb, whose gaps reach 2.2 eV, it fell short of all 14 measured coefficients, typically by a third."}}, "run_times": {"this_property": ["r²SCAN+SOC single point with band energies, 5 runs (18 atoms, 32 k-points): from 9 s (bands at 4 k-points) to 38 s (bands at 106 k-points) on 16 vCPUs (AMD EPYC), summing to 87 s.", "Gaussian-process model of a hybrid's correction to the bands, 3 runs: 1 s each on 4 vCPUs (Intel Xeon), summing to 3 s.", "HSE06+SOC single point with band energies, 2 runs (18 atoms, 16 k-points, light settings): 2.2 min (bands at 12 k-points) and 3.1 min (bands at 18 k-points) on 16 vCPUs (AMD EPYC).", "BoltzTraP2, band interpolation and Boltzmann transport (18 atoms, 12 bands, 108 irreducible k-points): 6 s on 4 vCPUs (Intel Xeon).", "BoltzTraP2, band interpolation and search for valleys (18 atoms, 12 bands, 108 irreducible k-points): 2 s on 4 vCPUs (Intel Xeon).", "Together these used 1.8 vCPU-hours."]}}